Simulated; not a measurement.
{"formula": "TiV2Au", "space_group": "Ama2", "property": "magnetic ordering temperature, exchange couplings and magnons", "method": {"name": "r²SCAN linear response, with a classical Monte Carlo", "program": "The DFT code and UppASD 6.0.2"}, "notes": ["The spins are turned slightly, with all the electrons free to relax, and the energy is mapped on E = −Σ J e·e over pairs of unit vectors, so a positive J favours parallel spins.", "The model leaves out anisotropy, which can hold a collinear order against a small gain.", "The Curie–Weiss temperature is much rougher than an ordering temperature, and can have the wrong sign where couplings compete.", "A coupling's neighbours are the number of such pairs that an atom of its first site has, on average.", "An element's sites are numbered as they come in the structure.", "The values leave out spin–orbit coupling.", "The remaining notes are on the crystal's structure and ground state.", "r²SCAN can give a metal moments that are too large, or that the real one lacks, and can choose the wrong order."], "caution": "The crystal's structure or ground state is in some doubt; see the notes after the results.", "structure": {"cell": {"a": 4.937, "b": 7.052, "c": 6.985}, "sites": [["Ti", "4b", 0.25, 0.1297, 0], ["V", "4a", 0, 0, 0.3873], ["V", "4b", 0.25, 0.3827, 0.2502], ["Au", "4b", 0.25, 0.256, 0.6278]], "relaxed_in": "r²SCAN", "starting_structure": "a calculated one from the Open Quantum Materials Database"}, "values": {"neel_temperature_K": null, "mean_field_temperature_K": null, "curie_weiss_temperature_K": -1040, "model_keeps_the_order": false, "magnon_bandwidth_meV": null, "mean_spins_with_what_they_induce_μB": {"V1": 1.49, "V2": 1.0}, "chief_couplings": [{"pair": "V1–V1", "distance_Å": 2.47, "neighbours": 2, "spins": "opposed", "J_meV": -106.7}, {"pair": "V1–V1", "distance_Å": 5.54, "neighbours": 2, "spins": "opposed", "J_meV": -4.2}, {"pair": "V1–V1", "distance_Å": 5.54, "neighbours": 6, "spins": "opposed", "J_meV": -2.3}, {"pair": "V1–V2", "distance_Å": 2.94, "neighbours": 1, "spins": "parallel", "J_meV": -24.3}, {"pair": "V1–V2", "distance_Å": 2.94, "neighbours": 1, "spins": "opposed", "J_meV": -6.6}, {"pair": "V1–V2", "distance_Å": 3.12, "neighbours": 2, "spins": "half opposed", "J_meV": -5.8}, {"pair": "V1–V2", "distance_Å": 4.63, "neighbours": 1, "spins": "opposed", "J_meV": -8.4}, {"pair": "V1–V2", "distance_Å": 4.63, "neighbours": 1, "spins": "parallel", "J_meV": -5.3}, {"pair": "V2–V2", "distance_Å": 2.97, "neighbours": 2, "spins": "opposed", "J_meV": -6.5}, {"pair": "V2–V2", "distance_Å": 9.93, "neighbours": 2, "spins": "parallel", "J_meV": -15.5}, {"pair": "V2–V2", "distance_Å": 9.93, "neighbours": 2, "spins": "parallel", "J_meV": 0.1}]}, "ground_state": {"method": "r²SCAN", "program": "dft", "energy_above_hull_meV_per_atom": null, "magnetic_order": "antiferromagnetic", "kind_of_order_is_decided_in_this_method": false}, "notes_on_the_results": {"notes": ["In this calculation it is a metal. The moment on Ti (0.11 μB) counts as induced, and not as a spin. Induced moments are by Hirshfeld's partitioning.", "All of one atom's couplings add up to: V1 +220, V2 −15.1 meV. In such a sum each counts as positive where it favours this order. The model fades them out between 12 and 24 Å, and each sum is of the faded ones, though the chief couplings are given whole. Pairs that the crystal's symmetry relates have different couplings in this order, which no Heisenberg model on a rigid lattice would give. The couplings are therefore averaged, and then add up to: V1 +234, V2 −1.67 meV. In the model, parallel spins lie 176 meV per spin above this order, with the structure held.", "Cooled in UppASD, the model ends in a spiral or canted state, 13 meV per spin below this order. That gain is 18.7% of the cooled state's energy. In that state the V1–V2 pairs at 2.94 Å that are parallel in this order have a mean cosine of −0.02, and the V2–V2 pairs at 9.93 Å that are parallel in this order have a mean cosine of −1.00. That is for the averaged couplings. With those that were calculated, a small turn lowers this order's energy markedly, so a canted state or another order may lie lower.", "In a classical Monte Carlo (UppASD) the cooled state orders at 369 K, against 904 K in mean field. Since that state isn't the collinear order that was calculated, neither of its temperatures is given as a value. Couplings from small turns may not hold so far from the calculated order, so they suggest only that turning some spins would lower it. Pairs with the small moments of V2 carry 54% of the couplings. Such moments change their size as they turn, which the model leaves out, so the temperatures are rough.", "The response is on a k-mesh of 686 points, with a smearing of 0.1 eV.", "A metal's distant couplings converge slowly. In our test on 142 metals of up to 16 atoms, by the force theorem, a k-mesh 1.5 times as fine, with the couplings faded out by 36 Å, changed the mean-field temperature by a median 1%. It changed those stiffnesses and magnon speeds that we would give as values by a median 3%, and one in ten by over 14%, and it reversed the order's stability against small turns in 9 of the metals.", "The remaining notes are on the crystal's structure and ground state.", "The energy above the hull isn't given, since it didn't pass our checks.", "The magnetic order is undecided, since the lowest states are too close to rank with confidence."]}, "run_times": {"this_property": ["r²SCAN single point (8 atoms, 128 k-points, spin-polarised, light settings): 19 s on 4 vCPUs (AMD EPYC).", "r²SCAN single point with exchange couplings (8 atoms, 686 k-points, spin-polarised): 26 min on 16 vCPUs (Intel Xeon).", "UppASD, classical Heisenberg Monte Carlo temperature scan with the model's ground state (4 spins and 3,798 couplings per cell, supercells of some thousands of spins): 12 min on 4 vCPUs (Intel Xeon).", "Together these used 7.8 vCPU-hours."]}}